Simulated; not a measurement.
{"formula": "CaLa2Ru", "space_group": "P2_1/m", "property": "Bader charges", "method": {"name": "r²SCAN, with Bader's analysis of the density", "program": "our DFT code", "known_error": "In our tests on over 100 crystals, our DFT code's and VASP's mean charges of an element differed by 0.01 e in the median, and by about 0.3 e at most, in perchlorates, where our DFT code's match a calculation with all the electrons."}, "notes": ["Sites are numbered by element in the order of the structure's list, and are given only where an element's atoms differ by 0.05 e or more.", "A Bader charge is not an oxidation state: in a salt it's usually smaller, and in an alloy it also counts how the atoms share the space.", "Our own script averages the atoms' charges, and gives any maximum of the density on a bond between two like atoms of a non-metal or metalloid to those atoms.", "Electrons between the atoms, as in an electride, count as an atom's unless the density has a maximum there."], "caution": "The crystal's structure or ground state is in some doubt; see the notes after the results.", "values": {"mean_charges_e": {"Ca": 0.16, "La": 0.7, "Ru": -1.56}, "charges_of_unlike_sites_e": {"La1": 0.54, "La2": 0.86}, "mean_basin_volumes_Å3": {"Ca": 40.8, "La": 34.3, "Ru": 27.4}}, "structure": {"cell": {"a": 6.423, "b": 4.208, "c": 10.256, "beta": 98.98}, "sites": [["Ca", "2e", 0.2446, 0.25, 0.4754], ["La", "2e", 0.6536, 0.25, 0.1889], ["La", "2e", 0.8443, 0.25, 0.8662], ["Ru", "2e", 0.3185, 0.25, 0.9801]], "relaxed_in": "r²SCAN", "starting_structure": "a calculated one from the Alexandria database"}, "ground_state": {"method": "r²SCAN", "program": "our DFT code", "energy_above_hull_meV_per_atom": 39, "magnetic_order": "none"}, "notes_on_the_results": {"notes": ["The remaining notes are on the crystal's structure and ground state.", "Another structure of this formula, one from Alexandria in space group C2/m, lies 6 meV per atom below the crystal.", "No moments are counted, by the atomic spheres and the net moment, but the run that gives the ground state's energy is spin-polarised, which the real crystal may not be. Its spin density's absolute value adds up to 0.16 μB per atom. Other results here may be for a state without spin."]}, "run_times": {"this_property": ["Our DFT code, r²SCAN single point with Bader charges (8 atoms, 336 k-points, spin-polarised): 2.3 min on 16 vCPUs (AMD EPYC)."]}}